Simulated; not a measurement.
{"formula": "Y4C2Te", "space_group": "R-3m", "property": "orbital make-up of the electronic states", "method": {"name": "r²SCAN+rVV10, with Löwdin's projections of the states", "program": "our DFT code", "known_error": "In our tests on 61 crystals, our DFT code and VASP agreed within 0.05 eV on a centre and 1 point on a share nine times in ten, but another choice of orbitals often changes a share by 10 to 60% of itself, and typically moves a centre by 0.1 eV, or by 0.3 for an early metal's d and 0.7 for a metal's p."}, "notes": ["Our DFT code projects the states on free atoms' orbitals, made orthogonal by Löwdin's method, and our own script averages over energy, so counts and shares are approximate.", "A shell's centre is the mean energy of the middle 80% of its filled states, over all its element's atoms, and its marks are the means around their 10% and 90% points. Its count includes its share of the bonds, so a formally empty shell has one too.", "Energies are from the Fermi level, and states are counted down to −17 eV. A shell may have gaps between its marks, so its centre is a mean and needn't be a level. Weight in a distant band can pull a mark far out, and the centre too.", "Densities of states are of both spins, and are converged to about 5%, except beside narrow peaks and in dips. Those at the Fermi level are averaged over about 0.1 eV, so beside a steep edge they take in its tail.", "The rest of the states lies in shells that aren't named, such as most elements' outer s, or in no orbital, as between the atoms. Most metals' empty p shells aren't projected on, so their neighbours' counts and shares take in part of that weight.", "The d shell of Y is wide enough to take in part of the neighbours' states, so its weight in the filled states and at the Fermi level can be too high.", "These states are calculated without spin–orbit coupling, which would split Te 5p."], "caution": "The crystal's structure or ground state is in some doubt; see the notes after the results.", "values": {"filled_shells": {"Y 4d": {"electrons_per_atom": 1.9, "centre_eV": null, "lower_mark_eV": null, "upper_mark_eV": -0.5}, "C 2p": {"electrons_per_atom": 3.4, "centre_eV": -1.95, "lower_mark_eV": -2.9, "upper_mark_eV": -1.3}, "Te 5s": {"electrons_per_atom": 1.6, "centre_eV": -11.75, "lower_mark_eV": -12.5, "upper_mark_eV": -10.2}, "Te 5p": {"electrons_per_atom": 4.5, "centre_eV": -3.33, "lower_mark_eV": null, "upper_mark_eV": -1.3}}, "states_at_the_fermi_level_per_eV_per_atom": 0.44, "mean_states_per_eV_per_atom_in_ranges_from_the_fermi_level": {"−1.5 to 0 eV": 0.33, "−0.3 to 0 eV": 0.36, "0 to 0.3 eV": 0.6, "0 to 1.5 eV": 0.49}, "shares_at_the_fermi_level_percent": {"Y 4d": 79, "C 2p": 5, "Te 5p": 2, "the rest": 14}, "states_at_the_fermi_level_per_eV_per_atom_of_its_element": {"Y 4d": 0.6, "C 2p": 0.075, "Te 5s": 0.001, "Te 5p": 0.058}}, "structure": {"cell": {"a": 3.742, "c": 39.645}, "sites": [["Y", "6c", 0, 0, 0.1215], ["Y", "6c", 0, 0, 0.2785], ["C", "6c", 0, 0, 0.4228], ["Te", "3a", 0, 0, 0]], "relaxed_in": "r²SCAN+rVV10", "starting_structure": "a calculated one from the Alexandria database"}, "ground_state": {"method": "r²SCAN+rVV10", "program": "our DFT code", "energy_above_hull_meV_per_atom": 55, "magnetic_order": "ferromagnetic", "kind_of_order_is_decided_in_this_method": false}, "notes_on_the_results": {"notes": ["Part of Y 4d lies far down, among the s bands, which pull its lower mark down to −8.3 eV, and can pull its centre too, which comes out at −2.61 eV, so neither is given as a value.", "Part of Te 5p lies far down, among the s bands, which pull its lower mark down to −4.9 eV, so that isn't given as a value.", "Within 1.5 eV of the Fermi level the density of states, per eV and atom and averaged over about 0.1 eV, is highest (1.44) at the lower end of that range. Within 1.5 eV of the Fermi level it is lowest (0.21) at −0.95 eV.", "The remaining notes are on the crystal's structure and ground state.", "DFT often gives a metal weak moments that the real one lacks, so this one's may not be real."]}, "run_times": {"this_property": ["Our DFT code, r²SCAN+rVV10 single point with density of states, 2 runs (7 atoms, 20×20×20 k-mesh for the density of states, spin-polarised): 1.8 min (11×11×11 k-mesh) and 3.8 min (17×17×17 k-mesh) on 16 vCPUs (Intel Xeon)."]}}